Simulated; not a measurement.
{"formula": "Mn5Rh6Ge", "space_group": "Immm", "property": "relaxed structure and formation energy", "method": {"name": "r²SCAN", "program": "dft", "known_error": "On magnetic metals in our tests, it missed measured formation enthalpies by 0.08 eV per atom and volumes by 2% on average. Its competing phases and elements may have used any of our builds. Put on one zero, their energies agreed within 0.13 meV per atom in nine of ten, but about one magnetic run in fifty ended in another state."}, "notes": ["A learned potential took the relaxation's first steps, and DFT finished it. No distortion of lower symmetry was looked for, except any that an order of spins or orbitals brings, so the crystal may be unstable against one.", "The hull is built from a list of measured and predicted phases of these elements, in the same method. Most of those were relaxed by a learned potential and then loosely by DFT, which in a few left the potential's cell as it was.", "In our tests the cohesive energies of 22 transition metals missed by 0.4 eV per atom on average, and a compound carries its elements' errors in proportion.", "The states at the Fermi level are averaged over about 0.1 eV.", "A label such as Mn1 counts that element's sites, in the structure's order.", "The formation energy is relative to antiferromagnetic δ-Mn (lower in r²SCAN than its usual form), fcc Rh and diamond Ge.", "Our list of phases has no other structure of this formula, so none was compared.", "A non-collinear magnetic order, of which none was calculated, may be lower.", "r²SCAN can give a metal moments that are too large, or that the real one lacks, and can choose the wrong order.", "r²SCAN's large moments on Mn made several metals' volumes over 5% too large in our tests."], "caution": "Some of these results are doubtful; see the notes after them.", "structure": {"cell": {"a": 4.242, "b": 6.172, "c": 12.771}, "sites": [["Mn", "2a", 0, 0, 0], ["Mn", "4i", 0, 0, 0.3266], ["Mn", "4j", 0.5, 0, 0.1638], ["Rh", "4h", 0, 0.236, 0.5], ["Rh", "8l", 0, 0.2559, 0.1633], ["Ge", "2d", 0.5, 0, 0.5]], "relaxed_in": "r²SCAN", "before_relaxation": {"source": "a calculated one from the Alexandria database", "space_group": "Immm", "cell": {"a": 4.295, "b": 6.068, "c": 12.897}, "sites": [["Mn", "2a", 0, 0, 0], ["Mn", "4i", 0, 0, 0.3308], ["Mn", "4j", 0.5, 0, 0.1659], ["Rh", "4h", 0, 0.2459, 0.5], ["Rh", "8l", 0, 0.2522, 0.1657], ["Ge", "2d", 0.5, 0, 0.5]]}}, "values": {"formation_energy_eV_per_atom": -0.509, "energy_above_hull_meV_per_atom": 0, "cohesive_energy_eV_per_atom": 4.9, "band_gap_eV": 0.0, "states_at_fermi_level_per_eV_per_atom": 0.43, "unenhanced_sommerfeld_coefficient_mJ_per_K2_per_mol_of_atoms": 1.02, "density_g_per_cm3": 9.58, "volume_Å3_per_atom": 13.93, "magnetic_order": "antiferromagnetic", "kind_of_order_is_decided_in_this_method": true, "net_moment_μB_per_formula_unit": 0.0, "dimensions_of_bonding": 3, "is_polar": false, "nearest_neighbours_Å": {"Rh–Ge": 2.57, "Mn–Rh": 2.6}, "neighbours": {"Mn1": "8 Rh (4 at 2.62 and 4 at 2.67 Å) and 4 Mn at 2.98 Å", "Mn2": "8 Rh (4 at 2.60, 2 at 2.62 and 2 at 2.65 Å), 4 Mn (2 at 2.97 and 2 at 3.09 Å) and 2 Ge at 3.07 Å", "Mn3": "8 Rh (4 at 2.64, 2 at 2.65 and 2 at 2.67 Å) and 6 Mn (2 at 2.97, 2 at 2.98 and 2 at 3.09 Å)", "Rh1": "2 Ge at 2.57 Å, 6 Mn (4 at 2.65 and 2 at 2.67 Å) and 5 Rh (1 at 2.91 and 4 at 2.97 Å)", "Rh2": "1 Ge at 2.57 Å, 7 Mn at 2.60 to 2.67 Å and 6 Rh at 2.97 to 3.16 Å", "Ge": "8 Rh at 2.57 Å and 6 Mn (4 at 3.07 and 2 at 3.09 Å)"}, "lowest_mixture_of_other_formulas": [{"formula": "Mn4Rh5Ge", "space_group": "R-3m", "share_of_atoms": 0.833, "formation_energy_eV_per_atom": -0.527, "structure_is_from": "our own calculations"}, {"formula": "MnRh", "space_group": "Pm-3m", "share_of_atoms": 0.167, "formation_energy_eV_per_atom": -0.42, "structure_is_from": "the Materials Project"}], "energy_above_that_mixture_meV_per_atom": 0}, "notes_on_the_results": {"notes": ["The relaxed crystal is itself among the listed phases, one built by analogy with a form of Mn₅Co₆Ge.", "In its magnetic order, a distortion shifts atoms by up to 0.02 Å, which is averaged out in the structure that is given."]}, "run_times": {"relaxation_and_ground_state": ["The learned potential PET-OMat, first guess at the structure, which DFT may not use (12 atoms): 10 s on 4 vCPUs (AMD EPYC).", "r²SCAN single point, 7 runs (12 atoms, spin-polarised): from 11 s (72 k-points) to 49 s (243 k-points, light settings) on 4 vCPUs, summing to 3.2 min.", "r²SCAN single point, 24 runs (spin-polarised): from 7 s (12 atoms, 320 k-points, light settings) to 95 s (24 atoms, 270 k-points) on 16 vCPUs, summing to 13 min.", "r²SCAN relaxation, 3 runs (spin-polarised): from 14 s (12 atoms, 240 k-points, 5 steps) to 54 s (24 atoms, 120 k-points, 6 steps) on 16 vCPUs, summing to 85 s.", "r²SCAN single point with band energies (24 atoms, 270 k-points, bands at 130 k-points, spin-polarised): 3.0 min on 16 vCPUs (Intel Xeon).", "Together these used 4.9 vCPU-hours."]}}